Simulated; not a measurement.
{"formula": "Ca3NbAs3O", "space_group": "Pnma", "property": "spin–orbit splittings at the band edges", "method": {"name": "r²SCAN with spin–orbit coupling", "program": "dft", "known_error": "In our tests on 11 semiconductors with no atom heavier than tellurium, r²SCAN's split-off energies were typically 5% under the measured ones (in Carrier and Wei, arXiv:cond-mat/0403409), while its gaps are usually too narrow, and its spin splittings have had only one test against measurement (Sakano et al., arXiv:1205.3005)."}, "notes": ["The bands, and so the gap, were made self-consistent with spin–orbit coupling, with no atom moved.", "The crystal has an inversion, which with time reversal keeps every level twofold, so no band's spins are split.", "Coordinates of k are in the reciprocal axes of the conventional cell.", "The remaining notes are on the crystal's structure and ground state.", "The gap in r²SCAN is typically 20 to 30% too narrow, by our tests."], "structure": {"cell": {"a": 6.113, "b": 10.315, "c": 12.416}, "sites": [["Ca", "4c", 0.2319, 0.25, 0.126], ["Ca", "8d", 0.2491, 0.5426, 0.3748], ["Nb", "4c", 0.1536, 0.25, 0.5509], ["As", "4c", 0.2383, 0.25, 0.3601], ["As", "8d", 0.2378, 0.5411, 0.128], ["O", "4c", 0.3437, 0.25, 0.9437]], "relaxed_in": "r²SCAN", "starting_structure": "a guess, made by putting other elements into another crystal's structure, and relaxing or resizing it with learned potentials"}, "values": {"r²SCAN_gap_without_the_coupling_eV": 1.48, "r²SCAN_gap_with_the_coupling_eV": 1.46, "valence_top_at": "near k = (0, 0.33, 0)", "conduction_bottom_at": "near k = (0, 0.33, 0.29)", "valence_spin_splitting_meV": 0, "valence_spin_splitting_coefficient_α_eV_Å": 0, "conduction_spin_splitting_meV": 0, "conduction_spin_splitting_coefficient_α_eV_Å": 0}, "ground_state": {"method": "r²SCAN", "program": "dft", "energy_above_hull_meV_per_atom": 0, "magnetic_order": "none"}, "notes_on_the_results": {"notes": ["Without the coupling, neither edge is a threefold level that lies clear of the other bands, so no split-off energy is given."]}, "run_times": {"this_property": ["r²SCAN+SOC single point with band energies (32 atoms, 12 k-points, with a search for the band edges over many further k-points): 54 s on 16 vCPUs (AMD EPYC)."]}}